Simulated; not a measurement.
{"formula": "Ca2CdSnBr8", "space_group": "P2/m", "property": "Mössbauer parameters", "of": {"nucleus": "119Sn"}, "method": {"name": "r²SCAN+rVV10", "program": "dft", "known_error": "In our tests its isomer shifts missed 27 measured ones by 0.12 mm/s on average, and its splittings were typically a quarter off, and too large for tin(II)."}, "notes": ["The parameters are for atoms at rest. Velocities are for the γ ray of 23.87 keV. The splitting has the sign of eQVzz, for the excited level's tabulated quadrupole moment Q of −132 mb (Stone, IAEA, INDC(NDS)-0833, 2021).", "The isomer shift is against CaSnO₃ or SnO₂, from the density at the nucleus by a straight line that is fitted to the measured shifts of 27 sites. How well it ranks similar crystals hasn't been tested.", "Spin–orbit coupling is left out, which can move the gradients at and beside Sn. In our tests it moved some heavy elements' by next to nothing, and Bi's in Bi₂Se₃ by over half.", "The remaining notes are on the crystal's structure and ground state.", "The gap of a halide in r²SCAN+rVV10 is typically 25 to 35% too narrow, by our tests."], "structure": {"cell": {"a": 6.476, "b": 8.583, "c": 6.865, "beta": 90.07}, "sites": [["Ca", "2i", 0, 0.2436, 0], ["Cd", "1g", 0.5, 0, 0.5], ["Sn", "1h", 0.5, 0.5, 0.5], ["Br", "2m", 0.2523, 0, 0.8386], ["Br", "2n", 0.2412, 0.5, 0.854], ["Br", "4o", 0.2557, 0.2342, 0.3474]], "relaxed_in": "r²SCAN+rVV10", "starting_structure": "a calculated one from the Alexandria database"}, "values": {"sites": {"Sn": {"isomer_shift_mm_per_s": 4.27, "quadrupole_splitting_mm_per_s": 0.19, "Vzz_1e21_V_per_m2": -2.2, "asymmetry": 0.47, "Vzz_axis": "along b"}}}, "ground_state": {"method": "r²SCAN+rVV10", "program": "dft", "energy_above_hull_meV_per_atom": 37, "magnetic_order": "none"}, "notes_on_the_results": {"notes": ["By Löwdin's projections, Sn's valence shell holds 1.96 s and 1.41 p electrons, of which the p orbital along the axis of Vzz holds 0.49 electrons, and the two across it 0.46 each on average. These counts move charge from anions to cations, so they compare only between sites with like neighbours, and to about 0.03 electron. In our tests an imbalance of under 0.2 electron followed the gradient poorly. In a few test crystals an s electron was worth about +3.6 mm/s of shift, and a p electron −0.4."]}, "run_times": {"this_property": ["r²SCAN+rVV10 single point with electric field gradients (12 atoms, 96 k-points): 11 s on 16 vCPUs (Intel Xeon).", "r²SCAN+rVV10 single point (12 atoms, 96 k-points): 18 s on 16 vCPUs (Intel Xeon).", "Together these used 7.7 vCPU-minutes."]}}